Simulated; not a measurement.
{"formula": "RbAgS3", "space_group": "C2/c", "property": "electric field gradients and quadrupole couplings", "method": {"name": "r²SCAN+rVV10", "program": "dft", "known_error": "In our tests on 74 crystals, 83 quadrupole couplings of various elements lay typically 10% from the measured ones, and within 25% four times in five, though small ones can be far off."}, "notes": ["The gradients are for atoms at rest. Vzz is the tensor's principal value of largest size. A coupling is the size of eQVzz/h, for the isotope's tabulated quadrupole moment Q (Stone, IAEA, INDC(NDS)-0833, 2021). A site's number counts its element's sites in the structure's order.", "The remaining notes are on the crystal's structure and ground state.", "r²SCAN+rVV10 puts Cu's and Ag's filled d levels too high, so such a compound's gap is typically 0.6 to 1.1 eV too narrow, and can close."], "structure": {"cell": {"a": 6.164, "b": 11.961, "c": 7.408, "beta": 108.46}, "sites": [["Rb", "4e", 0, 0.1603, 0.25], ["Ag", "4e", 0, 0.4501, 0.25], ["S", "4e", 0, 0.8143, 0.25], ["S", "8f", 0.2531, 0.0837, 0.9341]], "relaxed_in": "r²SCAN+rVV10", "starting_structure": "a calculated one from the Alexandria database"}, "values": {"sites": {"Rb": {"Vzz_1e21_V_per_m2": 3.3, "asymmetry": 0.14, "Vzz_axis": "at 78° to its shortest bond (to S)", "isotope": "87Rb", "quadrupole_coupling_size_MHz": 10.7, "highest_NQR_line_MHz": 5.35}, "Ag": {"Vzz_1e21_V_per_m2": -21.0, "asymmetry": 0.01}, "S1": {"Vzz_1e21_V_per_m2": -28.4, "asymmetry": 0.49, "isotope": "33S", "quadrupole_coupling_size_MHz": 47.6, "highest_NQR_line_MHz": 24.8}, "S2": {"Vzz_1e21_V_per_m2": 23.9, "asymmetry": 0.35, "isotope": "33S", "quadrupole_coupling_size_MHz": 40.1, "highest_NQR_line_MHz": 20.4}}}, "ground_state": {"method": "r²SCAN+rVV10", "program": "dft", "energy_above_hull_meV_per_atom": 57, "magnetic_order": "none"}, "run_times": {"this_property": ["r²SCAN+rVV10 single point with electric field gradients (10 atoms, 180 k-points): 20 s on 16 vCPUs (Intel Xeon)."]}}